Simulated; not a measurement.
{"property": "local vibrational modes of a defect", "host": "germanium", "formula": "Ge", "defect": "B on a site of Ge paired with Sb on a site of Ge", "symbol": "B_Ge–Sb_Ge", "charge": "0", "space_group_of_the_host": "Fd-3m", "series": ["Local modes of B on a site of Ge paired with another defect, in germanium", "Local modes of B_Ge–Sb_Ge in germanium, by charge", "Local modes of B_Ge–Sb_Ge(0) across hosts"], "method": "Every value is calculated by DFT, and not measured, in the plane-wave PAW program VASP 6.6.1, and is in the meta-GGA r²SCAN unless it's under another method's name. The cell has 64 sites, on the measured lattice (at 298 K, doi:10.1107/S0021889875010965), with a shifted 2×2×2 k-mesh, a cutoff of 500 eV and the PAW files B_GW, Ge_d and Sb_GW. Each run began with a rough one in PBEsol. The form and spin that it starts from were the lowest at this charge in HSE06, in a search of many sites, shapes and spins in our DFT code, on an earlier build, in which this charge is stable for some Fermi levels. That leaves out states whose carrier spreads into the host's bands. Such a search misses a lower form in about 4% of cases. r²SCAN relaxed that start, and moved the light atom (B#1) by ±0.02 Å along three axes. The other force constants began as the perfect supercell's in r²SCAN, with guessed springs for new bonds. Those that a local mode needs were then calculated, by further moves along it, until at least 95% of it lay along calculated moves. That analysis is by our own code. To compare methods, r²SCAN, the screened hybrid HSE06 and the GGAs PBEsol and RPBE were each set to relax the defect in a cell of 64 sites with one k-point, and to move it there along the highest of those modes, up to three (only the highest of a degenerate set), allowing for a small change in their shape. All keep that one lattice. Each method's own would change its values. There is no dispersion term, spin–orbit coupling, temperature or zero-point expansion of the lattice.", "lab_check": "For modes of heavier atoms, r²SCAN passed a check against 45 measured lines in semiconductors, with none in an oxide. It found no mode for one. Its harmonic values of the rest were 2.0% off on average and 9% at worst, and its changes between defects in one host were 8% off, with the right sign in 269 of the 270 that were over 3%. HSE06 was about 2% off, and PBEsol and RPBE 3 to 4% too low. Over both H and heavier atoms, 45 isotope shifts were 4.6% off. Most of the measured lines were read in abstracts, reviews and tables, and no mode in a gap of the host's bands was among them.", "known_error": "No larger cell was tried in this host. In silicon, a cell of this size with this k-mesh mostly gave wavenumbers up to 3% lower than one of 216 sites, and another structure for H beside Pt or Ag. Harder PAW files at 950 eV changed 115 defects' modes by 0.5% on average and 7% at most. Moving every atom changed three defects' by at most 0.2%. A mode near a band's edge can count as local in one cell and not in another, and one can be missed if it's weakly localised, above all in a gap, or if it lies mostly on a displaced neighbour. Under 1,000 cm⁻¹ HSE06's values, which come from its forces, are now and then rough. ", "definitions": "A local mode here lies outside the perfect crystal's phonon bands (over 1% above their top, or in a gap and 2.5% clear of them), and has at least 30% of its kinetic energy on the light atoms and their neighbours. The defect's other atoms may have modes of their own, which are given apart, and only where they were calculated and lie over 2% above the bands. The point group is that of the atoms within about 3 Å of the defect, to 0.05 Å. Modes that it makes degenerate are given as one, at their mean, since the cell's shape and its k-points can split them, and can lower the point group too. Wavenumbers are harmonic unless they're called anharmonic, and are for each element's commonest isotope. Whether a mode shows in infrared absorption or Raman scattering isn't calculated. A light atom's force constants and own wavenumbers are with every other atom held, along its three principal axes, and aren't lines of a spectrum. Its quartiles are those of the wavenumbers among which its kinetic energy along that axis is shared once all atoms move. Inside the host's bands these are rough, since they rest mostly on the perfect crystal's force constants, and are no sharp lines. A small v is a vacancy.", "structure_in_r²SCAN": {"shape": "One Sb lies on a 4-fold site of Ge, with 1 B at 2.33 Å and 3 Ge at 2.65 Å. One B lies on a 4-fold site of Ge, with 3 Ge at 2.14 to 2.15 Å and 1 Sb at 2.33 Å. Those two atoms are 2.33 Å apart.", "point_group": "C3v", "atoms_Å": {"B#1": "0.000 0.000 0.000", "Ge#2": "1.200 1.200 1.311", "Ge#3": "1.200 -1.311 -1.200", "Ge#4": "-1.311 1.200 -1.200", "Sb#5": "-1.346 -1.346 1.346"}, "largest_force_left_eV/Å": 0.002}, "electrons_in_r²SCAN": {"net_spin_μB": 0, "least_gap_within_one_spin_at_the_k_point_eV": 0.9, "energies_of_other_net_spins_above_it_unrelaxed_with_64_sites_and_one_k_point_eV": {"2 μB": 0.82}}, "top_of_the_host's_phonon_bands_in_r²SCAN": "297 cm⁻¹, from the force constants of a perfect cell of 216 sites.", "local_modes": [{"r²SCAN_wavenumber_cm⁻¹": 549, "degeneracy": 2, "split_in_this_cell_into_cm⁻¹": [549, 549], "lies": "85% above the host's phonon bands", "shares_of_its_kinetic_energy": {"B#1": 0.93, "Ge#2": 0.02, "Ge#3": 0.02, "Ge#4": 0.02}, "isotopes_in_r²SCAN": [{"change": "¹⁰B in place of ¹¹B at B#1", "wavenumber_cm⁻¹": 574, "shift_cm⁻¹": 24.9}], "by_method_with_64_sites_and_one_k_point_cm⁻¹": {"r²SCAN": 562, "HSE06": 578, "PBEsol": 561, "RPBE": 572}, "methods'_range_as_%_of_their_mean": 3.1}, {"r²SCAN_wavenumber_cm⁻¹": 497, "degeneracy": 1, "lies": "67% above the host's phonon bands", "motion": "It mainly stretches Sb#5–B#1.", "shares_of_its_kinetic_energy": {"B#1": 0.94, "Sb#5": 0.02}, "moves_for_a_longest_of_1": {"B#1": "0.58 0.58 -0.58"}, "changes_of_bonds_with_those_moves": {"B#1–Ge#4": -0.33, "B#1–Ge#3": -0.33, "B#1–Ge#2": -0.32, "B#1–Sb#5": 1.05}, "direction_of_B#1's_move": "0° from a ⟨111⟩ direction", "isotopes_in_r²SCAN": [{"change": "¹⁰B in place of ¹¹B at B#1", "wavenumber_cm⁻¹": 520, "shift_cm⁻¹": 22.8}], "by_method_with_64_sites_and_one_k_point_cm⁻¹": {"r²SCAN": 475, "HSE06": 489, "PBEsol": 475, "RPBE": 488}, "methods'_range_as_%_of_their_mean": 3.1}], "light_atoms_in_r²SCAN": [{"atom": "B#1", "neighbours_Å": {"Ge#4": 2.145, "Ge#3": 2.145, "Ge#2": 2.145, "Sb#5": 2.331}, "principal_axes": [{"axis": "0.11 -0.76 -0.64", "force_constant_eV/Å²": 11.4, "own_wavenumber_cm⁻¹": 531, "quartiles_cm⁻¹": [550, 550, 550]}, {"axis": "0.81 -0.31 0.50", "force_constant_eV/Å²": 11.4, "own_wavenumber_cm⁻¹": 531, "quartiles_cm⁻¹": [550, 550, 550]}, {"axis": "-0.58 -0.58 0.58", "force_constant_eV/Å²": 9.5, "own_wavenumber_cm⁻¹": 484, "quartiles_cm⁻¹": [500, 500, 500]}]}], "bonds_by_method_with_64_sites_and_one_k_point_Å": {"mean from B#1 to Ge#4, Ge#3 and Ge#2": {"r²SCAN": 2.141, "HSE06": 2.137, "PBEsol": 2.129, "RPBE": 2.127}}, "host_crystal": {"primitive_cell_Å": ["0.0000 2.8289 -2.8289", "-2.8285 -2.8288 0.0000", "0.0000 2.8289 2.8289"], "supercell_matrices": {"64 sites": [[2, 4, 2], [2, 0, 2], [2, 0, -2]]}}, "run_times": ["r²SCAN relaxation, force constants and local modes, in VASP, in the small cell, on a 2×2×2 k-mesh (64 atoms): 6,035 s on 32 vCPUs (Intel Xeon).", "r²SCAN relaxation and displacements, in VASP, in the small cell (64 atoms): 1,334 s on 16 vCPUs (AMD EPYC).", "HSE06 relaxation and displacements, in VASP, in the small cell (64 atoms): 2,793 s on 32 vCPUs (AMD EPYC).", "PBEsol relaxation and displacements, in VASP, in the small cell (64 atoms): 603 s on 16 vCPUs (AMD EPYC).", "RPBE relaxation and displacements, in VASP, in the small cell (64 atoms): 481 s on 16 vCPUs (Intel Xeon).", "r²SCAN single point at another spin, in VASP, in the small cell (64 atoms): 147 s on 32 vCPUs (Intel Xeon)."]}